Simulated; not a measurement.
{"material": "amorphous Hf₀.₈Ca₀.₂O₁.₈ on 4H-SiC", "family": "amorphous insulators on GaN and silicon carbide", "design": {"channel": "4H-SiC", "host": "Hf", "guest": "Ca", "share": 0.2, "nitrogen": 0}, "what": "one periodic stack of amorphous Hf₀.₈Ca₀.₂O₁.₈ and 4H-SiC(0001), with two interfaces", "formula": "Ca7Hf28C120H24O75Si120", "method": "Quenched from the melt with the learned potential PET-MAD, and partly relaxed in r²SCAN with the channel's inner planes held. The barriers use this stack's line-up, HSE06 edges for the channel, and dielectric-dependent PBE0 edges for the vibrating glass. The channel is two mirrored halves, whose backs are capped with hydrogen and face each other across a gap.", "check_against_measurements": {"summary": "Barriers for holes were compared with 18 photoemission values from three groups, mostly of simple oxides on GaN. A change of insulator within one group's values was 0.63 eV off, against 1.03 eV for predicting no change, but among the metal oxides alone it was hardly better than predicting no change. Barriers for electrons failed the same check (1.6 eV off, no better than no change), and oxynitrides, the interface's own dipole and the other properties are unchecked.", "properties": {"barrier for holes": {"bar": "missed, with an error in a change of 0.63 eV, where 0.5 was allowed and predicting no change gives 1.03", "least_change_taken_as_resolved": "0.65 eV"}}, "failed": {"barrier for electrons": "an error in a change of 1.63 eV, against a bar of 0.50 and 1.60 for predicting no change"}}, "known_limit": "Against 12 measured cases on GaN and SiC, ten of this method's conduction edges were within about 0.8 eV, as often high as low. MgO's was about 3 eV too low, and that of an oxide of Al and Ti 1.5 eV too high. So a change in the barrier for electrons between insulators was no better than predicting none.", "caveats": ["By our own rule, a cell is partly crystallised if its cations' strongest Bragg peak is over half a perfect crystal's. Glassy ones have 0.15 to 0.4 of it, and some lie between.", "The hybrid's gaps of these glasses can miss those of real films by about 2 eV either way. Silica's is 9.9 eV against a measured 8.9 (Afanas'ev and Stesmans, 2000), and MgO's barriers on GaN are 2.3 eV for holes and 0.1 for electrons, against a measured 1.2 and 2.8 (Supardan and colleagues, 2019)."], "against_photoemission": "This very pair wasn't compared. In the check's HfO₂ on 4H-SiC, the insulator's conduction edge over the channel's valence edge is 0.23 eV above one group's measured value, and the barrier for holes is 0.57 eV above one group's measured value. This design may miss by another amount.", "quench_ps": 13.8, "partly_crystallised": false, "strongest_bragg_peak_of_the_cations": 0.245, "barriers_ev": {"electrons": 0.489, "holes": 2.609}, "r2scan_gap_at_one_k_point_ev": 2.652, "largest_force_left_ev_angstrom": 0.069, "structure_from_learned_potential": {"lattice_angstrom": [[9.228, 5.328, 0.0], [-9.228, 5.328, 0.0], [0.0, 0.0, 46.173]], "sites_fractional": [["Si", 0.9969, 0.5038, 0.5939], ["Si", 0.1614, 0.8333, 0.5922], ["Si", 0.9966, 0.0009, 0.5951], ["Si", 0.1583, 0.3332, 0.5947], ["Si", 0.3293, 0.6663, 0.5941], ["Si", 0.3298, 0.1684, 0.5921], ["Si", 0.4968, 0.5007, 0.593], ["Si", 0.6612, 0.8344, 0.5944], ["Si", 0.4917, 0.9991, 0.595], ["Si", 0.6645, 0.3293, 0.5916], ["Si", 0.8289, 0.6658, 0.5933], ["Si", 0.8282, 0.1659, 0.5948], ["C", 0.1647, 0.6665, 0.5797], ["C", 0.3284, 0.0007, 0.5795], ["C", 0.1612, 0.168, 0.5804], ["C", 0.328, 0.498, 0.5808], ["C", 0.4948, 0.8326, 0.5805], ["C", 0.4985, 0.3348, 0.5794], ["C", 0.6634, 0.668, 0.5802], ["C", 0.8299, 0.0, 0.5811], ["C", 0.6626, 0.1625, 0.5798], ["C", 0.831, 0.5006, 0.5795], ["C", 0.994, 0.8342, 0.58], ["C", 0.9942, 0.3344, 0.5807], ["Si", 0.1667, 0.6665, 0.539], ["Si", 0.3328, 0.0, 0.539], ["Si", 0.1652, 0.1668, 0.5393], ["Si", 0.3321, 0.4994, 0.5393], ["Si", 0.499, 0.8332, 0.5395], ["Si", 0.4998, 0.3338, 0.5387], ["Si", 0.6663, 0.6672, 0.5391], ["Si", 0.8327, 0.9999, 0.5397], ["Si", 0.6661, 0.1654, 0.5391], ["Si", 0.8334, 0.5003, 0.5388], ["Si", 0.9986, 0.8339, 0.5391], ["Si", 0.9988, 0.3334, 0.5394], ["C", 0.1667, 0.5, 0.5255], ["C", 0.3333, 0.8333, 0.5255], ["C", 0.1667, 1.0, 0.5255], ["C", 0.3333, 0.3333, 0.5255], ["C", 0.5, 0.6667, 0.5255], ["C", 0.5, 0.1667, 0.5255], ["C", 0.6667, 0.5, 0.5255], ["C", 0.8333, 0.8333, 0.5255], ["C", 0.6667, 1.0, 0.5255], ["C", 0.8333, 0.3333, 0.5255], ["C", 0.0, 0.6667, 0.5255], ["C", 0.0, 0.1667, 0.5255], ["Si", 0.1667, 0.5, 0.4844], ["Si", 0.3333, 0.8333, 0.4844], ["Si", 0.1667, 1.0, 0.4844], ["Si", 0.3333, 0.3333, 0.4844], ["Si", 0.5, 0.6667, 0.4844], ["Si", 0.5, 0.1667, 0.4844], ["Si", 0.6667, 0.5, 0.4844], ["Si", 0.8333, 0.8333, 0.4844], ["Si", 0.6667, 1.0, 0.4844], ["Si", 0.8333, 0.3333, 0.4844], ["Si", 0.0, 0.6667, 0.4844], ["Si", 0.0, 0.1667, 0.4844], ["C", 0.1667, 0.6667, 0.4708], ["C", 0.3333, 0.0, 0.4708], ["C", 0.1667, 0.1667, 0.4708], ["C", 0.3333, 0.5, 0.4708], ["C", 0.5, 0.8333, 0.4708], ["C", 0.5, 0.3333, 0.4708], ["C", 0.6667, 0.6667, 0.4708], ["C", 0.8333, 0.0, 0.4708], ["C", 0.6667, 0.1667, 0.4708], ["C", 0.8333, 0.5, 0.4708], ["C", 0.0, 0.8333, 0.4708], ["C", 0.0, 0.3333, 0.4708], ["Si", 0.1667, 0.6667, 0.4299], ["Si", 0.3333, 0.0, 0.4299], ["Si", 0.1667, 0.1667, 0.4299], ["Si", 0.3333, 0.5, 0.4299], ["Si", 0.5, 0.8333, 0.4299], ["Si", 0.5, 0.3333, 0.4299], ["Si", 0.6667, 0.6667, 0.4299], ["Si", 0.8333, 0.0, 0.4299], ["Si", 0.6667, 0.1667, 0.4299], ["Si", 0.8333, 0.5, 0.4299], ["Si", 0.0, 0.8333, 0.4299], ["Si", 0.0, 0.3333, 0.4299], ["C", 1.0, 0.5, 0.4164], ["C", 0.1667, 0.8333, 0.4164], ["C", 0.0, 0.0, 0.4164], ["C", 0.1667, 0.3333, 0.4164], ["C", 0.3333, 0.6667, 0.4164], ["C", 0.3333, 0.1667, 0.4164], ["C", 0.5, 0.5, 0.4164], ["C", 0.6667, 0.8333, 0.4164], ["C", 0.5, 1.0, 0.4164], ["C", 0.6667, 0.3333, 0.4164], ["C", 0.8333, 0.6667, 0.4164], ["C", 0.8333, 0.1667, 0.4164], ["Si", 1.0, 0.5, 0.3754], ["Si", 0.1667, 0.8333, 0.3754], ["Si", 0.0, 0.0, 0.3754], ["Si", 0.1667, 0.3333, 0.3754], ["Si", 0.3333, 0.6667, 0.3754], ["Si", 0.3333, 0.1667, 0.3754], ["Si", 0.5, 0.5, 0.3754], ["Si", 0.6667, 0.8333, 0.3754], ["Si", 0.5, 1.0, 0.3754], ["Si", 0.6667, 0.3333, 0.3754], ["Si", 0.8333, 0.6667, 0.3754], ["Si", 0.8333, 0.1667, 0.3754], ["C", 0.1667, 0.6667, 0.3617], ["C", 0.3333, 0.0, 0.3617], ["C", 0.1667, 0.1667, 0.3617], ["C", 0.3333, 0.5, 0.3617], ["C", 0.5, 0.8333, 0.3617], ["C", 0.5, 0.3333, 0.3617], ["C", 0.6667, 0.6667, 0.3617], ["C", 0.8333, 0.0, 0.3617], ["C", 0.6667, 0.1667, 0.3617], ["C", 0.8333, 0.5, 0.3617], ["C", 0.0, 0.8333, 0.3617], ["C", 0.0, 0.3333, 0.3617], ["H", 0.1667, 0.6667, 0.3386], ["H", 0.3333, 0.0, 0.3386], ["H", 0.1667, 0.1667, 0.3386], ["H", 0.3333, 0.5, 0.3386], ["H", 0.5, 0.8333, 0.3386], ["H", 0.5, 0.3333, 0.3386], ["H", 0.6667, 0.6667, 0.3386], ["H", 0.8333, 0.0, 0.3386], ["H", 0.6667, 0.1667, 0.3386], ["H", 0.8333, 0.5, 0.3386], ["H", 0.0, 0.8333, 0.3386], ["H", 0.0, 0.3333, 0.3386], ["Si", 0.9985, 0.5005, 0.0017], ["Si", 0.1667, 0.8375, 0.0002], ["Si", 0.9963, 0.9997, 0.0006], ["Si", 0.1656, 0.3376, 1.0], ["Si", 0.3293, 0.6679, 0.9985], ["Si", 0.3341, 0.1698, 0.0003], ["Si", 0.4983, 0.501, 0.9995], ["Si", 0.6665, 0.8321, 0.9987], ["Si", 0.5027, 0.0081, 0.9976], ["Si", 0.6674, 0.3357, 0.9995], ["Si", 0.8334, 0.6692, 0.0019], ["Si", 0.8332, 0.1677, 0.0004], ["C", 0.1653, 0.6693, 0.0136], ["C", 0.335, 0.0034, 0.0133], ["C", 0.1651, 0.1688, 0.0128], ["C", 0.3321, 0.5025, 0.0133], ["C", 0.4993, 0.8362, 0.011], ["C", 0.5006, 0.335, 0.0133], ["C", 0.6648, 0.6664, 0.0138], ["C", 0.831, 0.9996, 0.0138], ["C", 0.6678, 0.1701, 0.0133], ["C", 0.8321, 0.5012, 0.0141], ["C", 0.9997, 0.8361, 0.0143], ["C", 0.0, 0.3346, 0.0142], ["Si", 0.1668, 0.6674, 0.0545], ["Si", 0.3341, 0.0007, 0.0542], ["Si", 0.1664, 0.1671, 0.0543], ["Si", 0.3331, 0.5006, 0.0542], ["Si", 0.4999, 0.8341, 0.0533], ["Si", 0.5003, 0.3335, 0.0543], ["Si", 0.6659, 0.6666, 0.0545], ["Si", 0.8326, 0.9996, 0.0545], ["Si", 0.6665, 0.167, 0.0542], ["Si", 0.8327, 0.4998, 0.0548], ["Si", 0.0001, 0.834, 0.0549], ["Si", 0.0002, 0.3334, 0.0548], ["C", 0.1667, 0.5, 0.068], ["C", 0.3333, 0.8333, 0.068], ["C", 0.1667, 1.0, 0.068], ["C", 0.3333, 0.3333, 0.068], ["C", 0.5, 0.6667, 0.068], ["C", 0.5, 0.1667, 0.068], ["C", 0.6667, 0.5, 0.068], ["C", 0.8333, 0.8333, 0.068], ["C", 0.6667, 1.0, 0.068], ["C", 0.8333, 0.3333, 0.068], ["C", 0.0, 0.6667, 0.068], ["C", 0.0, 0.1667, 0.068], ["Si", 0.1667, 0.5, 0.1091], ["Si", 0.3333, 0.8333, 0.1091], ["Si", 0.1667, 1.0, 0.1091], ["Si", 0.3333, 0.3333, 0.1091], ["Si", 0.5, 0.6667, 0.1091], ["Si", 0.5, 0.1667, 0.1091], ["Si", 0.6667, 0.5, 0.1091], ["Si", 0.8333, 0.8333, 0.1091], ["Si", 0.6667, 1.0, 0.1091], ["Si", 0.8333, 0.3333, 0.1091], ["Si", 0.0, 0.6667, 0.1091], ["Si", 0.0, 0.1667, 0.1091], ["C", 0.1667, 0.6667, 0.1227], ["C", 0.3333, 0.0, 0.1227], ["C", 0.1667, 0.1667, 0.1227], ["C", 0.3333, 0.5, 0.1227], ["C", 0.5, 0.8333, 0.1227], ["C", 0.5, 0.3333, 0.1227], ["C", 0.6667, 0.6667, 0.1227], ["C", 0.8333, 0.0, 0.1227], ["C", 0.6667, 0.1667, 0.1227], ["C", 0.8333, 0.5, 0.1227], ["C", 0.0, 0.8333, 0.1227], ["C", 0.0, 0.3333, 0.1227], ["Si", 0.1667, 0.6667, 0.1636], ["Si", 0.3333, 0.0, 0.1636], ["Si", 0.1667, 0.1667, 0.1636], ["Si", 0.3333, 0.5, 0.1636], ["Si", 0.5, 0.8333, 0.1636], ["Si", 0.5, 0.3333, 0.1636], ["Si", 0.6667, 0.6667, 0.1636], ["Si", 0.8333, 0.0, 0.1636], ["Si", 0.6667, 0.1667, 0.1636], ["Si", 0.8333, 0.5, 0.1636], ["Si", 0.0, 0.8333, 0.1636], ["Si", 0.0, 0.3333, 0.1636], ["C", 1.0, 0.5, 0.1771], ["C", 0.1667, 0.8333, 0.1771], ["C", 0.0, 0.0, 0.1771], ["C", 0.1667, 0.3333, 0.1771], ["C", 0.3333, 0.6667, 0.1771], ["C", 0.3333, 0.1667, 0.1771], ["C", 0.5, 0.5, 0.1771], ["C", 0.6667, 0.8333, 0.1771], ["C", 0.5, 1.0, 0.1771], ["C", 0.6667, 0.3333, 0.1771], ["C", 0.8333, 0.6667, 0.1771], ["C", 0.8333, 0.1667, 0.1771], ["Si", 1.0, 0.5, 0.2181], ["Si", 0.1667, 0.8333, 0.2181], ["Si", 0.0, 0.0, 0.2181], ["Si", 0.1667, 0.3333, 0.2181], ["Si", 0.3333, 0.6667, 0.2181], ["Si", 0.3333, 0.1667, 0.2181], ["Si", 0.5, 0.5, 0.2181], ["Si", 0.6667, 0.8333, 0.2181], ["Si", 0.5, 1.0, 0.2181], ["Si", 0.6667, 0.3333, 0.2181], ["Si", 0.8333, 0.6667, 0.2181], ["Si", 0.8333, 0.1667, 0.2181], ["C", 0.1667, 0.6667, 0.2318], ["C", 0.3333, 0.0, 0.2318], ["C", 0.1667, 0.1667, 0.2318], ["C", 0.3333, 0.5, 0.2318], ["C", 0.5, 0.8333, 0.2318], ["C", 0.5, 0.3333, 0.2318], ["C", 0.6667, 0.6667, 0.2318], ["C", 0.8333, 0.0, 0.2318], ["C", 0.6667, 0.1667, 0.2318], ["C", 0.8333, 0.5, 0.2318], ["C", 0.0, 0.8333, 0.2318], ["C", 0.0, 0.3333, 0.2318], ["H", 0.1667, 0.6667, 0.255], ["H", 0.3333, 0.0, 0.255], ["H", 0.1667, 0.1667, 0.255], ["H", 0.3333, 0.5, 0.255], ["H", 0.5, 0.8333, 0.255], ["H", 0.5, 0.3333, 0.255], ["H", 0.6667, 0.6667, 0.255], ["H", 0.8333, 0.0, 0.255], ["H", 0.6667, 0.1667, 0.255], ["H", 0.8333, 0.5, 0.255], ["H", 0.0, 0.8333, 0.255], ["H", 0.0, 0.3333, 0.255], ["O", 0.4825, 0.9996, 0.6294], ["Hf", 0.0724, 0.6213, 0.8283], ["O", 0.8333, 0.1621, 0.6308], ["Hf", 0.5024, 0.6867, 0.6581], ["O", 0.6984, 0.2527, 0.7951], ["Hf", 0.2984, 0.1339, 0.6673], ["O", 0.0032, 0.3217, 0.9128], ["O", 0.622, 0.6144, 0.6793], ["O", 0.677, 0.3455, 0.9635], ["O", 0.2289, 0.7737, 0.8546], ["O", 0.9505, 0.7791, 0.6984], ["O", 0.0289, 0.3417, 0.6897], ["Hf", 0.2156, 0.1334, 0.7678], ["O", 0.728, 0.7959, 0.7975], ["O", 0.33, 0.1806, 0.6271], ["O", 0.7515, 0.3468, 0.9117], ["Hf", 0.3547, 0.3626, 0.9335], ["Hf", 0.1432, 0.5036, 0.6594], ["O", 0.7819, 0.6339, 0.9119], ["O", 0.4577, 0.4153, 0.7259], ["O", 0.3028, 0.6513, 0.9636], ["O", 0.5051, 0.2792, 0.6793], ["O", 0.1148, 0.4669, 0.8232], ["O", 0.4775, 0.299, 0.9147], ["O", 0.8161, 0.9862, 0.9126], ["O", 0.1271, 0.6513, 0.6813], ["O", 0.832, 0.0815, 0.7553], ["O", 0.7148, 0.4488, 0.7346], ["Ca", 0.5378, 0.6111, 0.7684], ["O", 0.2847, 0.1857, 0.81], ["O", 0.5069, 0.5112, 0.629], ["O", 0.0565, 0.9374, 0.7522], ["O", 0.8326, 0.0697, 0.6886], ["O", 0.6274, 0.4658, 0.791], ["Hf", 0.5186, 0.2587, 0.725], ["O", 0.8234, 0.6494, 0.6292], ["O", 0.9846, 0.822, 0.8378], ["O", 0.6823, 0.8209, 0.9639], ["Hf", 0.6452, 0.4593, 0.652], ["O", 0.9242, 0.3715, 0.7519], ["Ca", 0.762, 0.6395, 0.8258], ["Hf", 0.9767, 0.1585, 0.9363], ["O", 0.4363, 0.1916, 0.766], ["O", 0.5266, 0.8327, 0.7621], ["O", 0.9845, 0.1055, 0.8589], ["O", 0.0061, 0.5215, 0.6299], ["Hf", 0.7979, 0.4359, 0.7732], ["O", 0.5138, 0.0393, 0.9629], ["Hf", 0.407, 0.7705, 0.7285], ["Hf", 0.7544, 0.6237, 0.71], ["Hf", 0.7401, 0.3405, 0.8688], ["O", 0.9455, 0.6055, 0.7949], ["O", 0.4866, 0.4923, 0.9645], ["Hf", 0.1491, 0.891, 0.7179], ["O", 0.2575, 0.8182, 0.7375], ["O", 0.647, 0.8292, 0.63], ["O", 0.9905, 0.9943, 0.9643], ["Ca", 0.1028, 0.3541, 0.8688], ["O", 0.013, 0.8895, 0.9158], ["O", 0.845, 0.1684, 0.9654], ["O", 0.3328, 0.1756, 0.9644], ["O", 0.8146, 0.5236, 0.6777], ["Hf", 0.8557, 0.9145, 0.7671], ["O", 0.9903, 0.4928, 0.9661], ["O", 0.0234, 0.0677, 0.795], ["O", 0.6394, 0.9203, 0.8468], ["O", 0.5047, 0.8233, 0.6885], ["Hf", 0.0093, 0.711, 0.6586], ["O", 0.1354, 0.3343, 0.6307], ["Hf", 0.1965, 0.0038, 0.9363], ["O", 0.326, 0.6501, 0.6304], ["O", 0.9997, 0.0138, 0.6311], ["Hf", 0.2688, 0.3893, 0.7145], ["Ca", 0.0128, 0.2864, 0.7873], ["O", 0.1691, 0.1764, 0.9216], ["Hf", 0.3794, 0.9791, 0.8663], ["O", 0.8408, 0.6719, 0.966], ["Ca", 0.6061, 0.9839, 0.8019], ["Hf", 0.8504, 0.2103, 0.7214], ["Hf", 0.8178, 0.8086, 0.9351], ["Hf", 0.5094, 0.2537, 0.8098], ["O", 0.2919, 0.4831, 0.9101], ["O", 0.6006, 0.1096, 0.8863], ["O", 0.668, 0.3268, 0.6268], ["Hf", 0.5539, 0.1755, 0.9288], ["O", 0.3228, 0.5214, 0.6793], ["O", 0.1636, 0.2701, 0.7512], ["O", 0.8467, 0.249, 0.854], ["O", 0.1598, 0.342, 0.9634], ["O", 0.2946, 0.109, 0.7195], ["O", 0.1948, 0.9263, 0.6755], ["Ca", 0.6304, 0.0538, 0.6642], ["Hf", 0.7728, 0.0542, 0.8728], ["O", 0.6515, 0.1733, 0.7149], ["O", 0.7377, 0.7445, 0.7403], ["Hf", 0.1546, 0.519, 0.9352], ["O", 0.3504, 0.9991, 0.912], ["O", 0.5978, 0.3665, 0.8464], ["Hf", 0.0904, 0.0326, 0.8362], ["O", 0.9083, 0.5373, 0.8557], ["O", 0.3227, 0.5657, 0.7384], ["O", 0.1751, 0.2092, 0.6817], ["O", 0.0424, 0.6025, 0.9161], ["Ca", 0.0178, 0.7484, 0.8834], ["O", 0.1662, 0.8527, 0.9653], ["Hf", 0.9833, 0.1542, 0.6581], ["O", 0.4678, 0.0608, 0.8276], ["O", 0.241, 0.0448, 0.8632], ["O", 0.1403, 0.8198, 0.6266], ["Hf", 0.8477, 0.5201, 0.9377]]}, "structure_after_r2scan": {"lattice_angstrom": [[9.228, 5.328, 0.0], [-9.228, 5.328, 0.0], [0.0, 0.0, 46.173]], "sites_fractional": [["Si", 0.9998, 0.5029, 0.594], ["Si", 0.1631, 0.831, 0.5922], ["Si", 0.0001, 0.9993, 0.5942], ["Si", 0.1627, 0.3335, 0.5943], ["Si", 0.3323, 0.6653, 0.5943], ["Si", 0.3322, 0.1676, 0.5922], ["Si", 0.4992, 0.4994, 0.5926], ["Si", 0.6637, 0.8338, 0.5942], ["Si", 0.494, 0.9993, 0.5955], ["Si", 0.668, 0.3282, 0.5908], ["Si", 0.8305, 0.6643, 0.5931], ["Si", 0.8329, 0.1648, 0.5947], ["C", 0.1674, 0.6654, 0.5798], ["C", 0.3302, 0.9997, 0.5798], ["C", 0.1645, 0.168, 0.5803], ["C", 0.3312, 0.4981, 0.5806], ["C", 0.4969, 0.8327, 0.5809], ["C", 0.5008, 0.3336, 0.5793], ["C", 0.6653, 0.6675, 0.5802], ["C", 0.8325, 0.9986, 0.5809], ["C", 0.6655, 0.1607, 0.5799], ["C", 0.8339, 0.5001, 0.5794], ["C", 0.9962, 0.8323, 0.5798], ["C", 0.9973, 0.334, 0.5808], ["Si", 0.1672, 0.6662, 0.539], ["Si", 0.3331, 0.9998, 0.5391], ["Si", 0.1659, 0.1669, 0.5392], ["Si", 0.3326, 0.4995, 0.5392], ["Si", 0.4991, 0.8333, 0.5396], ["Si", 0.5, 0.3335, 0.5386], ["Si", 0.6667, 0.6672, 0.5391], ["Si", 0.8329, 0.9995, 0.5395], ["Si", 0.6665, 0.1646, 0.5391], ["Si", 0.8342, 0.5003, 0.5387], ["Si", 0.9989, 0.8333, 0.539], ["Si", 0.9992, 0.3334, 0.5394], ["C", 0.1667, 0.5, 0.5255], ["C", 0.3333, 0.8333, 0.5255], ["C", 0.1667, 1.0, 0.5255], ["C", 0.3333, 0.3333, 0.5255], ["C", 0.5, 0.6667, 0.5255], ["C", 0.5, 0.1667, 0.5255], ["C", 0.6667, 0.5, 0.5255], ["C", 0.8333, 0.8333, 0.5255], ["C", 0.6667, 1.0, 0.5255], ["C", 0.8333, 0.3333, 0.5255], ["C", 0.0, 0.6667, 0.5255], ["C", 0.0, 0.1667, 0.5255], ["Si", 0.1667, 0.5, 0.4844], ["Si", 0.3333, 0.8333, 0.4844], ["Si", 0.1667, 1.0, 0.4844], ["Si", 0.3333, 0.3333, 0.4844], ["Si", 0.5, 0.6667, 0.4844], ["Si", 0.5, 0.1667, 0.4844], ["Si", 0.6667, 0.5, 0.4844], ["Si", 0.8333, 0.8333, 0.4844], ["Si", 0.6667, 1.0, 0.4844], ["Si", 0.8333, 0.3333, 0.4844], ["Si", 0.0, 0.6667, 0.4844], ["Si", 0.0, 0.1667, 0.4844], ["C", 0.1667, 0.6667, 0.4708], ["C", 0.3333, 0.0, 0.4708], ["C", 0.1667, 0.1667, 0.4708], ["C", 0.3333, 0.5, 0.4708], ["C", 0.5, 0.8333, 0.4708], ["C", 0.5, 0.3333, 0.4708], ["C", 0.6667, 0.6667, 0.4708], ["C", 0.8333, 0.0, 0.4708], ["C", 0.6667, 0.1667, 0.4708], ["C", 0.8333, 0.5, 0.4708], ["C", 0.0, 0.8333, 0.4708], ["C", 0.0, 0.3333, 0.4708], ["Si", 0.1667, 0.6667, 0.4299], ["Si", 0.3333, 0.0, 0.4299], ["Si", 0.1667, 0.1667, 0.4299], ["Si", 0.3333, 0.5, 0.4299], ["Si", 0.5, 0.8333, 0.4299], ["Si", 0.5, 0.3333, 0.4299], ["Si", 0.6667, 0.6667, 0.4299], ["Si", 0.8333, 0.0, 0.4299], ["Si", 0.6667, 0.1667, 0.4299], ["Si", 0.8333, 0.5, 0.4299], ["Si", 0.0, 0.8333, 0.4299], ["Si", 0.0, 0.3333, 0.4299], ["C", 1.0, 0.5, 0.4164], ["C", 0.1667, 0.8333, 0.4164], ["C", 0.0, 0.0, 0.4164], ["C", 0.1667, 0.3333, 0.4164], ["C", 0.3333, 0.6667, 0.4164], ["C", 0.3333, 0.1667, 0.4164], ["C", 0.5, 0.5, 0.4164], ["C", 0.6667, 0.8333, 0.4164], ["C", 0.5, 1.0, 0.4164], ["C", 0.6667, 0.3333, 0.4164], ["C", 0.8333, 0.6667, 0.4164], ["C", 0.8333, 0.1667, 0.4164], ["Si", 1.0, 0.5, 0.3754], ["Si", 0.1667, 0.8333, 0.3754], ["Si", 0.0, 0.0, 0.3754], ["Si", 0.1667, 0.3333, 0.3754], ["Si", 0.3333, 0.6667, 0.3754], ["Si", 0.3333, 0.1667, 0.3754], ["Si", 0.5, 0.5, 0.3754], ["Si", 0.6667, 0.8333, 0.3754], ["Si", 0.5, 1.0, 0.3754], ["Si", 0.6667, 0.3333, 0.3754], ["Si", 0.8333, 0.6667, 0.3754], ["Si", 0.8333, 0.1667, 0.3754], ["C", 0.1667, 0.6667, 0.3617], ["C", 0.3333, 0.0, 0.3617], ["C", 0.1667, 0.1667, 0.3617], ["C", 0.3333, 0.5, 0.3617], ["C", 0.5, 0.8333, 0.3617], ["C", 0.5, 0.3333, 0.3617], ["C", 0.6667, 0.6667, 0.3617], ["C", 0.8333, 0.0, 0.3617], ["C", 0.6667, 0.1667, 0.3617], ["C", 0.8333, 0.5, 0.3617], ["C", 0.0, 0.8333, 0.3617], ["C", 0.0, 0.3333, 0.3617], ["H", 0.1667, 0.6667, 0.3386], ["H", 0.3333, 0.0, 0.3386], ["H", 0.1667, 0.1667, 0.3386], ["H", 0.3333, 0.5, 0.3386], ["H", 0.5, 0.8333, 0.3386], ["H", 0.5, 0.3333, 0.3386], ["H", 0.6667, 0.6667, 0.3386], ["H", 0.8333, 0.0, 0.3386], ["H", 0.6667, 0.1667, 0.3386], ["H", 0.8333, 0.5, 0.3386], ["H", 0.0, 0.8333, 0.3386], ["H", 0.0, 0.3333, 0.3386], ["Si", 0.0008, 0.4987, 0.0016], ["Si", 0.1693, 0.8366, 0.0002], ["Si", 0.9984, 0.9978, 0.0007], ["Si", 0.1675, 0.3354, 0.0004], ["Si", 0.3315, 0.6662, 0.9985], ["Si", 0.3345, 0.168, 0.0009], ["Si", 0.5006, 0.4996, 0.9998], ["Si", 0.6698, 0.8308, 0.9981], ["Si", 0.5039, 0.0063, 0.998], ["Si", 0.6693, 0.3338, 0.9994], ["Si", 0.8359, 0.667, 0.002], ["Si", 0.8348, 0.1659, 0.0002], ["C", 0.1673, 0.6682, 0.0134], ["C", 0.3365, 0.0021, 0.0136], ["C", 0.1661, 0.1671, 0.0132], ["C", 0.3342, 0.5012, 0.0133], ["C", 0.5016, 0.8347, 0.0106], ["C", 0.5023, 0.3336, 0.0133], ["C", 0.6672, 0.6653, 0.0136], ["C", 0.8327, 0.9984, 0.0136], ["C", 0.6696, 0.1684, 0.0132], ["C", 0.8341, 0.4994, 0.0139], ["C", 0.0017, 0.8344, 0.0142], ["C", 0.0013, 0.3328, 0.0141], ["Si", 0.167, 0.6672, 0.0544], ["Si", 0.3343, 0.0004, 0.0543], ["Si", 0.1662, 0.1667, 0.0545], ["Si", 0.3333, 0.5003, 0.0542], ["Si", 0.5004, 0.8337, 0.0532], ["Si", 0.5007, 0.3332, 0.0543], ["Si", 0.6663, 0.6664, 0.0544], ["Si", 0.8327, 0.9993, 0.0543], ["Si", 0.6669, 0.1668, 0.0542], ["Si", 0.833, 0.4994, 0.0548], ["Si", 0.0003, 0.8337, 0.0548], ["Si", 0.0003, 0.333, 0.0548], ["C", 0.1667, 0.5, 0.068], ["C", 0.3333, 0.8333, 0.068], ["C", 0.1667, 1.0, 0.068], ["C", 0.3333, 0.3333, 0.068], ["C", 0.5, 0.6667, 0.068], ["C", 0.5, 0.1667, 0.068], ["C", 0.6667, 0.5, 0.068], ["C", 0.8333, 0.8333, 0.068], ["C", 0.6667, 1.0, 0.068], ["C", 0.8333, 0.3333, 0.068], ["C", 0.0, 0.6667, 0.068], ["C", 0.0, 0.1667, 0.068], ["Si", 0.1667, 0.5, 0.1091], ["Si", 0.3333, 0.8333, 0.1091], ["Si", 0.1667, 1.0, 0.1091], ["Si", 0.3333, 0.3333, 0.1091], ["Si", 0.5, 0.6667, 0.1091], ["Si", 0.5, 0.1667, 0.1091], ["Si", 0.6667, 0.5, 0.1091], ["Si", 0.8333, 0.8333, 0.1091], ["Si", 0.6667, 1.0, 0.1091], ["Si", 0.8333, 0.3333, 0.1091], ["Si", 0.0, 0.6667, 0.1091], ["Si", 0.0, 0.1667, 0.1091], ["C", 0.1667, 0.6667, 0.1227], ["C", 0.3333, 0.0, 0.1227], ["C", 0.1667, 0.1667, 0.1227], ["C", 0.3333, 0.5, 0.1227], ["C", 0.5, 0.8333, 0.1227], ["C", 0.5, 0.3333, 0.1227], ["C", 0.6667, 0.6667, 0.1227], ["C", 0.8333, 0.0, 0.1227], ["C", 0.6667, 0.1667, 0.1227], ["C", 0.8333, 0.5, 0.1227], ["C", 0.0, 0.8333, 0.1227], ["C", 0.0, 0.3333, 0.1227], ["Si", 0.1667, 0.6667, 0.1636], ["Si", 0.3333, 0.0, 0.1636], ["Si", 0.1667, 0.1667, 0.1636], ["Si", 0.3333, 0.5, 0.1636], ["Si", 0.5, 0.8333, 0.1636], ["Si", 0.5, 0.3333, 0.1636], ["Si", 0.6667, 0.6667, 0.1636], ["Si", 0.8333, 0.0, 0.1636], ["Si", 0.6667, 0.1667, 0.1636], ["Si", 0.8333, 0.5, 0.1636], ["Si", 0.0, 0.8333, 0.1636], ["Si", 0.0, 0.3333, 0.1636], ["C", 1.0, 0.5, 0.1771], ["C", 0.1667, 0.8333, 0.1771], ["C", 0.0, 0.0, 0.1771], ["C", 0.1667, 0.3333, 0.1771], ["C", 0.3333, 0.6667, 0.1771], ["C", 0.3333, 0.1667, 0.1771], ["C", 0.5, 0.5, 0.1771], ["C", 0.6667, 0.8333, 0.1771], ["C", 0.5, 1.0, 0.1771], ["C", 0.6667, 0.3333, 0.1771], ["C", 0.8333, 0.6667, 0.1771], ["C", 0.8333, 0.1667, 0.1771], ["Si", 1.0, 0.5, 0.2181], ["Si", 0.1667, 0.8333, 0.2181], ["Si", 0.0, 0.0, 0.2181], ["Si", 0.1667, 0.3333, 0.2181], ["Si", 0.3333, 0.6667, 0.2181], ["Si", 0.3333, 0.1667, 0.2181], ["Si", 0.5, 0.5, 0.2181], ["Si", 0.6667, 0.8333, 0.2181], ["Si", 0.5, 1.0, 0.2181], ["Si", 0.6667, 0.3333, 0.2181], ["Si", 0.8333, 0.6667, 0.2181], ["Si", 0.8333, 0.1667, 0.2181], ["C", 0.1667, 0.6667, 0.2318], ["C", 0.3333, 0.0, 0.2318], ["C", 0.1667, 0.1667, 0.2318], ["C", 0.3333, 0.5, 0.2318], ["C", 0.5, 0.8333, 0.2318], ["C", 0.5, 0.3333, 0.2318], ["C", 0.6667, 0.6667, 0.2318], ["C", 0.8333, 0.0, 0.2318], ["C", 0.6667, 0.1667, 0.2318], ["C", 0.8333, 0.5, 0.2318], ["C", 0.0, 0.8333, 0.2318], ["C", 0.0, 0.3333, 0.2318], ["H", 0.1667, 0.6667, 0.255], ["H", 0.3333, 0.0, 0.255], ["H", 0.1667, 0.1667, 0.255], ["H", 0.3333, 0.5, 0.255], ["H", 0.5, 0.8333, 0.255], ["H", 0.5, 0.3333, 0.255], ["H", 0.6667, 0.6667, 0.255], ["H", 0.8333, 0.0, 0.255], ["H", 0.6667, 0.1667, 0.255], ["H", 0.8333, 0.5, 0.255], ["H", 0.0, 0.8333, 0.255], ["H", 0.0, 0.3333, 0.255], ["O", 0.4858, 0.0023, 0.6302], ["Hf", 0.1004, 0.6083, 0.8293], ["O", 0.8454, 0.1592, 0.6307], ["Hf", 0.5097, 0.6764, 0.6574], ["O", 0.7205, 0.2307, 0.793], ["Hf", 0.3086, 0.1183, 0.6668], ["O", 0.0107, 0.314, 0.9119], ["O", 0.6261, 0.603, 0.6791], ["O", 0.6826, 0.3423, 0.9633], ["O", 0.2548, 0.7628, 0.8558], ["O", 0.9514, 0.744, 0.7016], ["O", 0.0283, 0.3327, 0.6871], ["Hf", 0.2428, 0.1097, 0.7649], ["O", 0.7675, 0.7824, 0.7968], ["O", 0.3355, 0.1811, 0.6274], ["O", 0.7611, 0.3444, 0.9113], ["Hf", 0.3619, 0.3546, 0.9345], ["Hf", 0.1499, 0.5034, 0.6599], ["O", 0.7939, 0.633, 0.9116], ["O", 0.4986, 0.4081, 0.7231], ["O", 0.3075, 0.6479, 0.9635], ["O", 0.5175, 0.2628, 0.6781], ["O", 0.1422, 0.4532, 0.8246], ["O", 0.48, 0.2821, 0.9163], ["O", 0.8344, 0.9821, 0.9124], ["O", 0.1351, 0.6544, 0.6821], ["O", 0.8665, 0.0674, 0.7529], ["O", 0.7395, 0.4227, 0.7337], ["Ca", 0.567, 0.6038, 0.7714], ["O", 0.3115, 0.1635, 0.8076], ["O", 0.5092, 0.507, 0.6287], ["O", 0.0811, 0.9112, 0.7504], ["O", 0.8566, 0.0552, 0.6876], ["O", 0.6562, 0.4493, 0.7903], ["Hf", 0.5412, 0.2343, 0.7227], ["O", 0.8231, 0.6463, 0.629], ["O", 0.0209, 0.8072, 0.8356], ["O", 0.6906, 0.82, 0.9634], ["Hf", 0.6438, 0.4468, 0.6511], ["O", 0.9524, 0.3534, 0.7513], ["Ca", 0.7963, 0.6209, 0.8247], ["Hf", 0.985, 0.1558, 0.9372], ["O", 0.4636, 0.1762, 0.764], ["O", 0.5583, 0.8253, 0.7638], ["O", 0.0087, 0.0876, 0.8569], ["O", 0.0111, 0.5194, 0.6303], ["Hf", 0.8249, 0.4163, 0.7722], ["O", 0.5145, 0.0363, 0.9631], ["Hf", 0.4425, 0.762, 0.7294], ["Hf", 0.7493, 0.5912, 0.7104], ["Hf", 0.7667, 0.326, 0.8687], ["O", 0.9724, 0.5822, 0.7952], ["O", 0.4915, 0.4897, 0.9647], ["Hf", 0.1607, 0.8526, 0.7153], ["O", 0.2862, 0.7998, 0.7363], ["O", 0.6499, 0.8291, 0.6301], ["O", 0.995, 0.992, 0.9643], ["Ca", 0.1317, 0.3362, 0.8706], ["O", 0.029, 0.8819, 0.9164], ["O", 0.8472, 0.1655, 0.965], ["O", 0.3289, 0.1732, 0.9651], ["O", 0.8135, 0.5067, 0.6759], ["Hf", 0.8842, 0.8968, 0.7647], ["O", 0.9951, 0.488, 0.9659], ["O", 0.0538, 0.0533, 0.7923], ["O", 0.669, 0.9026, 0.8461], ["O", 0.525, 0.816, 0.6886], ["Hf", 0.0047, 0.7003, 0.6575], ["O", 0.1466, 0.3374, 0.6305], ["Hf", 0.2138, 0.0031, 0.9356], ["O", 0.3311, 0.6479, 0.6308], ["O", 0.0087, 0.0109, 0.6301], ["Hf", 0.3097, 0.3862, 0.7138], ["Ca", 0.0509, 0.2746, 0.7851], ["O", 0.1755, 0.1714, 0.9208], ["Hf", 0.4026, 0.9689, 0.8664], ["O", 0.8478, 0.6682, 0.9661], ["Ca", 0.6396, 0.976, 0.8022], ["Hf", 0.8718, 0.1944, 0.7195], ["Hf", 0.8305, 0.8067, 0.9356], ["Hf", 0.5353, 0.235, 0.8083], ["O", 0.3003, 0.4754, 0.9106], ["O", 0.6244, 0.0995, 0.8861], ["O", 0.6752, 0.3234, 0.6258], ["Hf", 0.5704, 0.1687, 0.9286], ["O", 0.3284, 0.5205, 0.6806], ["O", 0.2046, 0.258, 0.7491], ["O", 0.8708, 0.2339, 0.853], ["O", 0.1631, 0.3367, 0.9635], ["O", 0.3186, 0.0781, 0.7174], ["O", 0.1694, 0.9143, 0.6742], ["Ca", 0.6472, 0.0353, 0.6621], ["Hf", 0.8001, 0.0405, 0.8716], ["O", 0.6697, 0.1491, 0.7129], ["O", 0.7489, 0.7237, 0.7401], ["Hf", 0.1619, 0.5132, 0.9355], ["O", 0.3668, 0.9909, 0.9113], ["O", 0.6272, 0.3488, 0.845], ["Hf", 0.1169, 0.0177, 0.8337], ["O", 0.9345, 0.5257, 0.8562], ["O", 0.365, 0.5571, 0.7398], ["O", 0.2021, 0.2127, 0.6815], ["O", 0.0506, 0.5964, 0.9163], ["Ca", 0.0382, 0.7431, 0.8837], ["O", 0.1743, 0.8536, 0.9652], ["Hf", 0.0029, 0.1545, 0.6568], ["O", 0.4938, 0.0446, 0.8272], ["O", 0.2678, 0.0381, 0.8615], ["O", 0.1417, 0.8136, 0.6265], ["Hf", 0.8544, 0.5166, 0.9377]]}, "definitions": "The barrier for holes is the channel's valence edge less the insulator's, and that for electrons is the insulator's conduction edge less the channel's. By our own rule, the glass's valence edge passes over one filled level for every 20 anions, which in oxides usually puts it 0.2 to 0.7 eV under the highest, and with nitrogen can put it further. Its conduction edge passes over up to as many empty levels that are spread over fewer than ten atoms.", "run_times": ["r²SCAN and HSE06 on the channel's crystal (8 atoms): 8 s on 16 vCPUs (Intel Xeon).", "melt, quench and vibrations of the glass with PET-MAD, 6 runs (98 atoms): 2,226 to 2,984 s each on 4 vCPUs (AMD EPYC).", "r²SCAN relaxation of the glass in the DFT code, 6 runs (98 atoms): 132 to 1,008 s each on 16 vCPUs (AMD EPYC, Intel Xeon).", "levels of the glass in the DFT code, once with HSE06 and twice with dielectric-dependent PBE0, 6 runs (98 atoms): 414 to 530 s each on 16 vCPUs (AMD EPYC).", "melt and quench of the insulator on the channel with PET-MAD, 10 runs (278 atoms): 1,299 to 1,849 s each on 16 vCPUs (AMD EPYC).", "r²SCAN relaxation of the stack in the DFT code, 10 runs (374 atoms): 225 to 592 s each on 16 vCPUs (AMD EPYC, Intel Xeon)."]}